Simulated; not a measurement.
{"formula": "BaPr2PtO5", "space_group": "P4/mbm", "property": "effective masses", "method": {"name": "r²SCAN without spin–orbit coupling or phonons, as the bare bands' conductivity masses, averaged over each edge's carriers at 300 K", "program": "Our DFT code and BoltzTraP2 26.3.1", "known_error": "We have no test on the edges of a gap that may lie between d levels, whose masses depend strongly on the functional."}, "notes": ["A carrier's mass is the harmonic mean over directions.", "The distance to the next band is the least at one k-point, among the states within 0.1 eV of the edge.", "Spin–orbit coupling on its heavy atoms can change the masses markedly.", "Real 4f levels, which are left out, can lie within the gap, and then take the place of a band edge.", "The remaining notes are on the crystal's structure and ground state.", "Pr is calculated as trivalent, with its 4f electrons held in the core, so their moment and levels are left out. Its PAW file is pslibrary's, regenerated with an added f projector that was set by agreement with VASP.", "Pr's filled 4f level can really lie above the anions' bands, and narrow the gap greatly.", "The gap in r²SCAN is usually too narrow, unless a real 4f level lies inside it.", "With spin–orbit coupling a gap in r²SCAN is usually too narrow, so it needn't be nearer the real one than the gap without.", "The ground state's values with spin–orbit coupling are our DFT code's without it, plus the changes that VASP finds in r²SCAN, since our DFT code can't add it with our PAW files that hold 4f electrons in the core."], "caution": "The crystal's structure or ground state is in some doubt; see the notes after the results.", "structure": {"cell": {"a": 6.841, "c": 5.951}, "sites": [["Ba", "2a", 0, 0, 0], ["Pr", "4h", 0.1731, 0.6731, 0.5], ["Pt", "2d", 0, 0.5, 0], ["O", "2b", 0, 0, 0.5], ["O", "8k", 0.3604, 0.8604, 0.2503]], "relaxed_in": "r²SCAN", "starting_structure": "a calculated one from the Alexandria database"}, "values": {"electron_mass_mₑ": 0.72, "electron_masses_by_direction_mₑ": {"in the ab plane": 0.67, "along c": 0.87}, "electron_density_of_states_mass_mₑ": 1.1, "effective_density_of_conduction_states_at_300_K_per_cm3": 3.1e+19, "conduction_bottom_at": "M", "distance_to_the_next_conduction_band_eV": 0.0, "hole_mass_mₑ": 2.6, "hole_masses_by_direction_mₑ": {"in the ab plane": 5.2, "along c": 1.3}, "hole_density_of_states_mass_mₑ": 3.4, "effective_density_of_valence_states_at_300_K_per_cm3": 1.6e+20, "valence_top_at": "Z", "distance_to_the_next_valence_band_eV": 0.0}, "ground_state": {"method": "r²SCAN", "program": "our DFT code", "energy_above_hull_meV_per_atom": 0, "magnetic_order_without_4f_moments": "none"}, "notes_on_the_results": {"notes": ["Two bands meet at the conduction bottom, to within 5 meV.", "The remaining notes are on the crystal's structure and ground state.", "The ground state's band edges weren't searched for again with spin–orbit coupling, so its gap with that may be too wide."]}, "run_times": {"this_property": ["Our DFT code, r²SCAN single point with band energies (18 atoms, 36 k-points, bands at 30 k-points): 32 s on 4 vCPUs (Intel Xeon).", "Our DFT code, r²SCAN single point with band energies, 5 runs (18 atoms, 36 k-points): from 21 s (bands at 46 k-points) to 41 s (bands at 320 k-points) on 16 vCPUs (Intel Xeon), summing to 2.6 min.", "BoltzTraP2, band interpolation and Boltzmann transport (18 atoms, 8 bands, 460 irreducible k-points): 12 s on 4 vCPUs (AMD EPYC).", "Together these used 44 vCPU-minutes."]}}